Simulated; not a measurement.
{"formula": "AgMn2S4", "space_group": "P2/m", "property": "band gap", "method": {"name": "HSE06, without phonons or spin–orbit coupling", "program": "dft", "known_error": "In our tests HSE06 and r²SCAN disagreed on which magnets are half-metals, as on Co₂MnSi and Co₂FeSi, and we have no test of one spin's gap against measurement."}, "notes": ["HSE06 exaggerates a metal's splitting of the spins, and can make a half-metal of one that really has no such gap, or no moments.", "The calculation keeps the crystal's symmetry, so it could miss a gap that needs orbitals or charges to order, or atoms to pair.", "The remaining notes are on the crystal's structure and ground state.", "Without a U, r²SCAN can turn an insulating sulfide or selenide with moments into a metal, as r²SCAN did GaV₄S₈ in our tests, though most such metals had no gap in HSE06 either.", "r²SCAN can give a metal moments that are too large, or that the real one lacks, and can choose the wrong order."], "values": {"band_gap_eV": 0.0, "gap_of_one_spin_eV": 2.13}, "structure": {"cell": {"a": 6.068, "b": 3.459, "c": 6.624, "beta": 105.03}, "sites": [["Ag", "1b", 0, 0.5, 0], ["Mn", "1c", 0, 0, 0.5], ["Mn", "1h", 0.5, 0.5, 0.5], ["S", "2m", 0.2666, 0, 0.2928], ["S", "2n", 0.2127, 0.5, 0.7084]], "relaxed_in": "r²SCAN", "starting_structure": "a calculated one from the Alexandria database"}, "ground_state": {"method": "r²SCAN", "program": "dft", "energy_above_hull_meV_per_atom": 17, "band_gap_eV": 0.0, "magnetic_order": "ferromagnetic"}, "notes_on_the_results": {"notes": ["It is a half-metal in HSE06: the minority spin has a gap of 2.13 eV, with the Fermi level about 0.8 eV above the gap's lower edge.", "In r²SCAN it is a half-metal too.", "The remaining notes are on the crystal's structure and ground state.", "The crystal lies 17 meV per atom above another structure of this formula, one built by analogy with a form of AgCr₂S₄, in space group Fd-3m."]}, "run_times": {"this_property": ["HSE06 single point with band energies, 2 runs (7 atoms, 128 k-points, bands at 5 k-points, spin-polarised): 48 to 55 s each on 16 vCPUs (AMD EPYC).", "PBEsol+U single point, 6 runs (7 atoms, 24 k-points, spin-polarised): 6 to 8 s each on 4 vCPUs (AMD EPYC), summing to 44 s.", "PBEsol+U search for the lowest filling of the orbitals (7 atoms, 24 k-points, spin-polarised, light settings): 41 s on 4 vCPUs (AMD EPYC).", "Together these used 33 vCPU-minutes."]}}